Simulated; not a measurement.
{"film": "amorphous In–Al–Zn oxide (In:Al:Zn = 3:1:2)", "defect": "a proton", "series": "Protons in whole cells of amorphous oxides, from film to film", "method": "Plane-wave PAW DFT in our DFT code, at the one k-point (¼, ¼, ¼) and at the film's own fixed lattice. r²SCAN found the structures, with the middle of a smooth cutoff at 330 eV in the searches and then at 540 eV. HSE06, DD-PBE0 and HISS are single points at those structures, at 510 eV. DD-PBE0 has 1/ε∞ = 0.274 of exact exchange, by the film's calculated ε∞, and HISS is a double range-separated hybrid. An even number of electrons was relaxed without spin, and then tested for a lower magnetic state in r²SCAN, but not in the hybrids. \"HSE06, relaxed\" has each structure converged again in HSE06. The search alone was at the k-point (½, ½, ½). A site is named by the metals about its O in the perfect film. The proton was relaxed from three starts on every O, and from more on the lower ones, with no anneal of the film. The hydride was relaxed in holes throughout the cell, and again about the lowest. A minimum or a hop wasn't kept if its atoms that move over 0.5 Å are 20 or more, and form a chain across the cell, and so join their own images. A glass can relax for good when it's disturbed. So at low or limiting minima the defect was undone and the film relaxed, and any gain of over 0.05 eV was added back there, and at each minimum that is nearer to that film than to the first. That test can miss a gain, so a low site may still owe some of its depth to one. It can also find a gain that a form hadn't taken, which puts that form too high. At −1, H was also searched throughout the cell as a hydroxyl beside two electrons that metals trap, mostly by drawing two metals together as the O between them made way, or by making room for a lone pair on any Sn, Sb or Ge. That search was at (¼, ¼, ¼), and passed over any form whose undoing left the glass itself lower. Each such form has its own correction for images. It had no hops, so how fast it arises is unknown. The table's energies are r²SCAN single points at 540 eV on the search's structures. An O's lowest minimum may also be one that the search for hops came upon, and the low sites were searched hardest. The cell's lowest were relaxed again at 540 eV. A formation energy has the Fermi level at the same method's conduction edge, with the atoms at rest, counts O from ½O₂ and H from ½H₂, and has Kumagai and Oba's correction for a charge's images, as the mean over the cell's converged structures at that charge. The level is the Fermi level at which the lowest forms that were found at the two charges tie, wherever they lie in the cell. It's counted from that edge, so one in the gap is negative. Lengths, charges and harmonic wavenumbers are r²SCAN's. A metal counts as bonded to O and to H within 2.65 and 2.45 Å for In, 2.35 and 2.2 Å for Al and 2.5 and 2.25 Å for Zn. A bond to O is broken or made if it passes that by 0.15 Å on both sides.", "film's_making": "The film is modelled by 6 cubic and periodic cells of 154 atoms, with no surface and no hydrogen of their own. They're fully oxidised (In at +3, Al at +3, Zn at +2), so no cation dopes them, and they have no carriers. A learned potential cooled each from a melt, at 30 K/ps from 1,900 to 700 K, at no pressure. Its cations began mixed at random, and cells so small can't show whether they would separate. r²SCAN relaxed the cells to zero pressure, though a cube keeps a shear stress, mostly of 1 to 2 GPa, and aged them: it put a vacancy (neutral, and +2) or a proton at each O, or a hydride beside each metal atom, relaxed, undid that and relaxed again, and kept forms that were over 0.04 eV lower with no O–O or metal–metal bond. A wider search can still find lower ones. A sputtered or ALD film isn't made so, and its structure may differ.", "known_errors": "The following tests are of the same methods in amorphous In–Ga–Zn oxides, and not in this film. In six cells of different compositions, r²SCAN's search for the proton went on with more starts at every O and about 70% more hops, which lowered the lowest site in one, by 0.06 eV. An anneal by a learned potential, of 32 ps at up to 900 K, then led to a deeper site in two, by 0.12 and 0.18 eV (9 and 15% of the long-range barrier), or in all six, by up to 0.5, if changes that span the cell count. None of those cells was of lowered density. Some of a site's depth in a hybrid may be a gain of the film's that r²SCAN lacks. The remaining tests were of defects at single sites in such films. Forms in five compositions were relaxed again in cells eight times as large, in r²SCAN at the lower cutoff and with no new search. Some bare vacancies then gave their electrons to the band, and fell by 0.4 to 1.5 eV (30% of r²SCAN's gap or more), so the small cell can hold forms that a film wouldn't. They were all three neutral ones whose filled level lay within 0.3 eV of the conduction edge, three of 13 from there to 0.7, and seven of nine at +1 within 0.6, but none of 13 deeper forms. With electrons kept at the defect, 39 levels moved by 0.05 eV (root mean square; 4% of that gap), and 81 formation energies by 0.06, but 20 others, in which more than five atoms move over 0.5 Å, by 0.18 (15%). At the same structures, 16 r²SCAN levels differed in VASP by 0.04 eV, and 40 formation energies by 0.07 (root mean squares; 3 and 5% of the gap). From each method's conduction edge, 29 levels lay on average 0.57 eV higher in r²SCAN than in the RPA with G₀W₀'s edge, and 0.40 higher in HSE06 (19 and 14% of G₀W₀'s gap). DD-PBE0's and HISS's differed from the RPA's by 2 and 5% of it (root mean squares), though their gaps are 17% wider. Those tests were made before the hydroxyl was searched at −1. With about twice the starts its energy stayed within 0.05 eV at 17 of 24 sites, fell at six, by up to 0.3 eV (about 25% of r²SCAN's gap), and rose at one, by 0.4. A site then also starts from the whole cell's other minima, which lowered about one in eight, by a median of 0.3 eV and up to 1.2. Others may be missed by as much. In cells eight times as large, 20 forms with two electrons trapped beside one H were relaxed again too. Five of the nine whose filled level lay over r²SCAN's conduction edge or within 0.3 eV of it gave them to the band, but none of 11 deeper ones. With their electrons kept, their levels moved by 0.05 eV (root mean square; 3% of r²SCAN's gap). With the hydroxyl, 13 r²SCAN levels differed in VASP by 0.02 eV (2% of the gap), and 11 lay on average 0.57 eV over the RPA's, HSE06's 0.36 over, DD-PBE0's 0.04 under and HISS's 0.06 over (19, 12, 1 and 2% of G₀W₀'s gap). The correction for images puts its whole charge at the H, which by a model of two point charges lowers its level by about 0.02 eV.", "lab_check": "Nothing that this method gives for defects in this film has been checked against measurements. Against six measured amorphous oxides with Sn or Mg, HSE06's gaps were on average 31% too narrow, and HISS's and DD-PBE0's 12 and 15% off (root mean squares). What follows is of the same method in oxides of In, Ga and Zn alone. We found no measured thermodynamic level or formation energy of this defect in an amorphous film, so those and their trends with composition are unchecked. r²SCAN and HSE06 make H a shallow donor in crystalline ZnO, In₂O₃ and β-Ga₂O₃, as H or muonium is observed to be, while DD-PBE0 and HISS put its (+1/−1) level 0.3 eV under β-Ga₂O₃'s conduction edge. In dense amorphous InGaZnO₄ each method makes the lowest H⁺ stabler than the lowest H⁻ up to the conduction edge, in all eight cells, and in HSE06 no neutral atom was stable at any of 58 sites, as measured carriers and muons imply. A hydroxyl beside two trapped electrons, which was searched after that check, is stabler than the cell's lowest H⁺ at the edge in one of them in DD-PBE0 and HISS, and in none in r²SCAN or HSE06. With no bar set, H⁻'s filled level there (at the 50 or so sites where it stood out from the valence band) was on average 27% shallower in HSE06 than a measured state that grows with H but may be OH's, and 3 to 6% deeper in HISS and DD-PBE0. Five of hydrogen's harmonic wavenumbers in crystalline ZnO and In₂O₃ were 5.3% from measured ones in r²SCAN (root mean square, with the stretches' anharmonicity taken out), which just misses our bar of 5%. HSE06's gap of amorphous InGaZnO₄ is 21% under measured ones, and DD-PBE0's and HISS's are 8 to 9% over.", "cell": {"name": "cell 6", "atoms": "In33 Al11 Zn22 O88", "side_Å": 12.41, "film's_density_g/cm³": 5.88, "defects_per_cm³": "5e+20"}, "table_in_r²SCAN": {"columns": "the O and its metals; and at its lowest minimum, H's distances to that O and to the next in Å, the furthest move of an atom of the film in Å, and the energy. Energies are in eV, over the table's lowest.", "rows": ["66 InZn2 1.001 1.62 0.2 0.37", "67 InAlZn 0.999 1.71 1.0 0.60", "68 In3Zn 0.972 2.46 1.4 0.75", "69 In2AlZn 0.991 1.85 1.3 0.38", "70 In2AlZn 1.031 1.41 0.5 1.17", "71 In2Al 0.974 1.92 0.8 0.65", "72 InZn3 1.039 1.44 0.7 0.13", "73 In3Al 0.994 1.73 1.1 0.83", "74 InAlZn2 1.013 1.60 0.4 0.78", "75 In2AlZn 0.974 2.06 0.9 1.07", "76 In2Zn2 0.974 2.20 0.9 0.83", "77 In2Zn 1.012 1.50 0.7 0.00", "78 In2Zn 0.983 1.97 0.8 0.26", "79 InAlZn2 1.009 1.57 0.5 0.47", "80 In3Al 1.013 1.56 0.5 1.46", "81 InZn2 0.996 1.73 0.8 0.09", "82 InAlZn 0.978 2.12 0.7 0.62", "83 InAlZn 0.969 2.27 0.3 1.26", "84 In2AlZn 1.010 1.55 0.6 0.00", "85 InZn3 0.985 1.93 0.7 0.35", "86 In2Zn2 0.998 1.64 0.8 0.23", "87 In3 1.007 1.60 0.3 0.20", "88 InZn3 0.977 2.07 1.4 0.33", "89 In2AlZn 1.029 1.60 0.8 0.69", "90 In3Zn 1.024 1.55 1.0 0.54", "91 In3Zn 1.081 1.35 0.7 0.18", "92 In2Al 1.013 1.62 0.3 0.30", "93 InZn3 0.982 1.75 0.7 0.32", "94 In2AlZn 0.990 1.79 1.3 1.04", "95 InAlZn2 0.993 1.71 0.5 0.40", "96 In3Zn 0.968 2.23 1.0 0.76", "97 Al2 1.063 1.40 0.5 0.21", "98 InAl2 1.033 1.52 0.5 1.17", "99 In4 0.987 1.65 1.2 0.79", "100 In2Zn2 0.988 1.78 1.1 0.37", "101 In3Zn 1.006 1.58 0.8 0.15", "102 In2Zn2 0.975 2.46 0.9 0.76", "103 In3Al 0.976 2.07 0.5 1.06", "104 In3 1.015 1.60 1.0 0.45", "105 InAl2 1.065 1.42 0.4 0.53", "106 In3Al 0.982 1.80 0.7 1.03", "107 In3 0.991 1.74 0.7 0.53", "108 In3Al 0.984 1.91 0.4 1.61", "109 In3Al 0.993 1.93 0.6 0.59", "110 In2Zn2 0.986 1.96 0.9 0.40", "111 In2Al 1.002 1.82 0.4 0.54", "112 In2Zn2 0.975 2.04 0.8 0.72", "114 In3Zn 0.978 1.90 1.3 0.12", "115 InZn3 0.982 1.94 1.5 0.03", "116 In2Zn2 1.002 1.68 0.7 0.53", "117 In3Al 1.028 1.46 0.7 0.73", "118 In3Zn 0.992 1.75 0.8 0.58", "119 In2Al2 0.991 1.77 0.8 0.83", "120 In2Zn2 0.989 1.84 0.6 0.94", "121 InAlZn2 1.012 1.50 0.8 0.49", "122 InAl2 1.014 1.60 0.2 0.27", "123 In3Zn 0.992 1.67 0.8 0.54", "124 In3 0.983 1.99 0.2 0.25", "125 In2Zn2 0.975 2.20 1.1 0.79", "126 In2Zn2 0.990 1.65 0.5 1.04", "127 InAlZn2 1.036 1.60 0.8 0.97", "128 In2Zn 0.981 2.07 0.9 0.24", "129 In2AlZn 0.982 1.67 1.1 0.41", "130 In3Zn 0.982 1.88 1.2 0.45", "131 In2Zn 1.009 1.70 0.4 0.59", "132 In2Zn2 0.999 1.66 1.1 0.39", "133 InAlZn 1.011 1.67 0.6 0.63", "134 In2Al2 0.972 2.35 0.5 1.47", "136 In3Zn 0.982 1.73 0.5 0.51", "137 In2Al 1.002 1.62 0.5 1.16", "138 In2Zn2 0.983 1.93 1.0 0.41", "140 In2Al 0.982 2.06 0.5 0.57", "141 In4 0.962 2.39 0.9 0.54", "142 In2Zn2 0.969 2.29 0.7 1.01", "143 In2Al 1.010 1.64 0.5 0.38", "144 In3Zn 1.045 1.47 0.5 0.71", "145 In3Zn 0.991 1.91 0.7 0.57", "146 In3Al 1.023 1.64 0.4 1.05", "147 In2Zn 0.982 1.95 0.3 0.40", "148 In3 0.993 1.72 0.5 0.29", "149 In3Al 0.981 1.85 0.3 1.12", "150 In3Zn 0.990 1.73 0.3 0.21", "151 In3Zn 0.994 1.73 0.8 0.10", "152 InAlZn2 0.997 1.71 0.8 0.99", "153 In2Zn 0.971 2.23 0.8 0.31"], "mean_eV": 0.6, "standard_deviation_eV": 0.36, "mean_by_metals_eV": {"InZn3": "0.23 at 5 sites", "In2Zn": "0.30 at 6 sites", "In3": "0.34 at 5 sites", "In3Zn": "0.44 at 14 sites", "In2Al": "0.60 at 6 sites", "In2Zn2": "0.65 at 13 sites", "InAl2": "0.65 at 3 sites", "In2AlZn": "0.68 at 7 sites", "InAlZn2": "0.68 at 6 sites", "InAlZn": "0.78 at 4 sites", "In3Al": "1.05 at 9 sites"}}, "O_on_which_no_minimum_was_kept": {"In2AlZn": 1, "In3Al": 1, "InAlZn2": 1}, "cell's_gap_eV": {"r²SCAN": 1.39, "HSE06": 2.46, "DD-PBE0": 3.39, "HISS": 3.39, "HSE06, relaxed": 2.51}, "lowest_at_charge_+1": [{"site": "O 84 (In2AlZn)", "its_metals_in_the_perfect_film_(and_how_many_O_each_has)": "Al at 1.84 Å (5 O), Zn at 2.02 Å (4 O), In at 2.26 Å (5 O), In at 2.28 Å (6 O)", "hydrogen_is": "a hydroxyl", "hydrogen": [{"nearest_O_Å": 1.009, "next_O_Å": 1.56, "between_those_O_Å": 2.55, "nearest_O's_metals": "Al at 1.97 Å (5 O), Zn at 2.05 Å (4 O), In at 2.25 Å (5 O)", "Bader_charge_e": 0.63}], "H's_wavenumbers_cm⁻¹": [2804, 1206, 1057], "film's_change": {"furthest_move": "In by 0.64 Å", "move_over_0.5_Å": "1 In", "bonds_broken": "2 In–O", "bonds_made": "1 In–O"}, "atoms_within_3.5_Å_xyz": "H 0.00 0.00 0.00; O -0.11 0.98 0.21; O 0.45 -1.43 -0.42; In 2.41 -0.66 -0.24; In -1.72 1.55 -1.24; O -1.99 -0.49 -1.67; Al 1.19 2.41 -0.20; Zn -0.25 1.69 2.13; In -0.41 -2.66 1.01; O 2.61 1.36 0.45; O 0.16 2.57 -1.75; In -0.47 -2.01 -2.34; O -2.44 -1.78 0.90; Al -3.22 -1.01 -0.50; O 0.86 -0.59 -3.26; O 0.97 0.72 3.27", "formation_energy_eV": {"r²SCAN": -1.04, "HSE06": -0.92, "DD-PBE0": -0.54, "HISS": -0.64, "HSE06, relaxed": -0.89}}, {"site": "O 77 (In2Zn)", "its_metals_in_the_perfect_film_(and_how_many_O_each_has)": "Zn at 1.95 Å (4 O), In at 2.06 Å (6 O), In at 2.18 Å (6 O)", "hydrogen_is": "a hydroxyl", "hydrogen": [{"nearest_O_Å": 1.011, "next_O_Å": 1.5, "between_those_O_Å": 2.51, "nearest_O's_metals": "Zn at 2.12 Å (5 O), In at 2.13 Å (6 O), In at 2.27 Å (6 O)", "Bader_charge_e": 0.62}], "H's_wavenumbers_cm⁻¹": [2774, 1187, 1126], "film's_change": {"furthest_move": "Zn by 0.73 Å", "move_over_0.5_Å": "1 Zn", "bonds_broken": "1 Zn–O", "bonds_made": "1 Zn–O"}, "atoms_within_3.5_Å_xyz": "H 0.00 0.00 0.00; O -0.90 -0.08 -0.46; O 1.34 0.24 0.63; Zn -1.32 1.99 -0.65; Al 1.92 1.51 -0.44; Zn 1.94 -1.55 -0.15; In -0.73 -0.77 -2.46; In 0.62 -0.30 2.62; O 0.59 2.61 -0.78; In -2.11 -1.79 0.42; O -0.99 -1.57 2.17; O 0.86 -2.58 -1.39; O 2.52 0.61 -1.81; O -1.11 1.14 2.88; O -0.28 1.35 -3.12; O -1.25 2.99 1.13; O 2.22 -1.79 1.94", "formation_energy_eV": {"r²SCAN": -1.04, "HSE06": -0.91, "DD-PBE0": -0.53, "HISS": -0.59, "HSE06, relaxed": -0.88}}, {"site": "O 115 (InZn3)", "its_metals_in_the_perfect_film_(and_how_many_O_each_has)": "Zn at 1.95 Å (4 O), Zn at 2.03 Å (4 O), Zn at 2.04 Å (4 O), In at 2.24 Å (6 O)", "hydrogen_is": "a hydroxyl", "hydrogen": [{"nearest_O_Å": 0.982, "next_O_Å": 1.94, "between_those_O_Å": 2.81, "nearest_O's_metals": "Zn at 2.02 Å (4 O), Zn at 2.12 Å (4 O), Zn at 2.27 Å (5 O)", "Bader_charge_e": 0.61}], "H's_wavenumbers_cm⁻¹": [3436, 1011, 816], "film's_change": {"furthest_move": "O by 1.51 Å", "move_over_0.5_Å": "10 O, 3 In, 4 Zn and 1 Al", "bonds_broken": "7 In–O and 4 Zn–O", "bonds_made": "6 In–O, 2 Al–O and 6 Zn–O"}, "atoms_within_3.5_Å_xyz": "H 0.00 0.00 0.00; O 0.57 0.26 -0.76; O -0.13 -1.01 1.65; Zn -0.38 -1.41 -1.97; Zn 2.39 0.64 0.27; Zn 0.11 1.79 -1.99; O -2.01 -1.53 -0.95; In 0.40 0.56 2.87; In 1.18 -2.69 0.97; O 2.80 -1.31 0.29; In -2.85 0.33 -1.40; O 0.94 -2.84 -1.14; O -2.84 1.46 0.30; O 2.06 1.89 1.84; In 2.52 -1.55 -1.83", "formation_energy_eV": {"r²SCAN": -1.01, "HSE06": -0.95, "DD-PBE0": -0.58, "HISS": -0.67, "HSE06, relaxed": -0.94}}], "lowest_H⁻_at_charge_−1,_from_158_starts": [{"hydrogen_is": "H on metal", "hydrogen": [{"nearest_O_Å": 2.593, "its_metals": "Zn at 1.70 Å (4 O), In at 1.96 Å (6 O)", "Bader_charge_e": -0.46}], "H's_wavenumbers_cm⁻¹": [1353, 1030, 682], "film's_change": {"furthest_move": "O by 1.08 Å", "move_over_0.5_Å": "6 O", "bonds_broken": "6 In–O and 2 Zn–O", "bonds_made": "3 In–O and 5 Zn–O"}, "atoms_within_3.5_Å_xyz": "H 0.00 0.00 0.00; Zn 0.20 1.34 -1.03; In -1.89 -0.52 -0.11; Zn 0.02 -0.82 2.20; O -0.49 -2.34 1.02; O 1.88 1.85 0.24; O -1.70 2.01 -0.64; O -1.84 0.05 2.02; O -1.30 -1.83 -1.64; O 0.52 0.54 -2.79; Al 1.08 2.18 1.77; In 0.29 -2.86 -0.92; O 1.14 0.72 2.70; O 2.22 -2.24 -1.11; Zn -2.22 1.97 1.67; O -0.47 3.02 1.57", "formation_energy_eV": {"r²SCAN": 0.89, "HSE06": 0.71, "DD-PBE0": 0.3, "HISS": 0.28, "HSE06, relaxed": 0.67}}, {"hydrogen_is": "H on metal", "hydrogen": [{"nearest_O_Å": 2.495, "its_metals": "Zn at 1.69 Å (4 O), In at 1.93 Å (5 O)", "Bader_charge_e": -0.45}], "H's_wavenumbers_cm⁻¹": [1409, 1113, 635], "film's_change": {"furthest_move": "O by 1.01 Å", "move_over_0.5_Å": "2 O and 1 Zn", "bonds_broken": "1 In–O and 2 Zn–O", "bonds_made": "4 Zn–O"}, "atoms_within_3.5_Å_xyz": "H 0.00 0.00 0.00; Zn 0.19 1.42 -0.89; In -1.91 -0.26 0.01; Zn 0.42 -0.86 2.25; O -0.36 -2.22 1.08; O 1.72 1.84 0.57; O 0.49 0.56 -2.65; O -1.72 2.08 -0.56; O -1.54 -1.80 -1.45; O -1.95 0.18 2.07; In 0.27 -2.65 -1.05; Al 0.82 2.20 2.04; O 2.24 -2.28 -0.77; O 0.46 0.91 3.14; O 2.55 -0.85 2.08", "formation_energy_eV": {"r²SCAN": 0.95, "HSE06": 0.87, "DD-PBE0": 0.47, "HISS": 0.55, "HSE06, relaxed": 0.84}}], "level_(+1/−1)_with_H⁻_alone_at_−1,_from_the_conduction_edge_eV": {"r²SCAN": 0.97, "HSE06": 0.83, "DD-PBE0": 0.44, "HISS": 0.47, "HSE06, relaxed": 0.81}, "methods_agree_on_its_sign": true, "lowest_hydroxyls_beside_two_trapped_electrons_at_charge_−1,_from_309_starts": [{"hydrogen_is": "a hydroxyl", "hydrogen": [{"nearest_O_Å": 0.992, "next_O_Å": 1.79, "between_those_O_Å": 2.78, "nearest_O's_metals": "Zn at 2.02 Å (4 O), Zn at 2.05 Å (4 O), In at 2.24 Å (5 O)", "Bader_charge_e": 0.61}], "trapped_electrons": {"of_the_highest_filled_level": "In with 4 O has 20% (and gains 0.65 e), Zn with 3 O has 17% (and gains 0.37 e)", "closest_of_those_metals": "In–Zn at 2.55 Å, against 3.19 in the perfect film"}, "H's_wavenumbers_cm⁻¹": [3214, 1119, 1048], "film's_change": {"furthest_move": "O by 2.00 Å", "move_over_0.5_Å": "5 O, 2 Zn and 3 In", "bonds_broken": "3 In–O and 4 Zn–O", "bonds_made": "2 In–O and 2 Zn–O"}, "atoms_within_3.5_Å_xyz": "H 0.00 0.00 0.00; O -0.20 -0.12 0.96; O 0.13 0.21 -1.77; Zn -2.20 0.16 1.01; O 1.82 1.72 -0.08; Zn 0.73 -1.84 1.57; O 2.06 -1.56 0.10; In 0.93 1.59 1.86; O -2.47 0.36 -0.95; In 1.50 -1.36 -1.97; Al -1.50 0.20 -2.40; Zn 3.05 0.17 0.23; In 0.61 2.34 -1.98", "formation_energy_eV": {"r²SCAN": 0.28, "HSE06": -0.02, "DD-PBE0": -0.41, "HISS": -0.34, "HSE06, relaxed": -0.05}, "notes": ["Here, in r²SCAN, the highest filled level lies over the conduction edge or within 0.3 eV of it, so in a larger cell the band may take its electrons.", "The film doesn't go back once this form is undone, but in r²SCAN stays 0.81 eV over where it began, which could hide a gain of its own."]}, {"hydrogen_is": "a hydroxyl", "hydrogen": [{"nearest_O_Å": 0.972, "next_O_Å": 1.97, "between_those_O_Å": 2.85, "nearest_O's_metals": "Zn at 1.96 Å (5 O), In at 2.24 Å (6 O)", "Bader_charge_e": 0.58}], "trapped_electrons": {"of_the_highest_filled_level": "In with 3 O has 28% (and gains 0.88 e), Zn with 4 O has 7% (and gains 0.13 e)", "closest_of_those_metals": "In–Zn at 2.90 Å, against 3.63 in the perfect film"}, "H's_wavenumbers_cm⁻¹": [3581, 994, 727], "film's_change": {"furthest_move": "O by 1.20 Å", "move_over_0.5_Å": "2 O and 3 In", "bonds_broken": "3 In–O", "bonds_made": "2 In–O and 1 Zn–O"}, "atoms_within_3.5_Å_xyz": "H 0.00 0.00 0.00; O 0.96 -0.14 -0.09; O -1.56 1.18 -0.18; Al -0.40 2.23 0.68; Zn 1.17 -2.02 -0.63; O -0.96 -2.25 -0.29; O 0.27 1.50 2.15; In -1.09 1.31 -2.32; In 2.38 1.23 -1.15; O 0.89 2.75 -0.43; Al -2.36 -1.73 0.65; In 2.31 0.56 2.13; O -2.13 -0.92 2.24; Zn -1.32 -2.19 -2.20; O 1.24 -1.04 2.99; O 3.18 -0.90 -1.10; In -0.64 -0.11 3.43", "formation_energy_eV": {"r²SCAN": 0.71, "HSE06": 0.61, "DD-PBE0": 0.25, "HISS": 0.49, "HSE06, relaxed": 0.55}, "notes": ["Here, in r²SCAN, the highest filled level lies over the conduction edge or within 0.3 eV of it, so in a larger cell the band may take its electrons."]}, {"hydrogen_is": "a hydroxyl", "hydrogen": [{"nearest_O_Å": 0.972, "next_O_Å": 1.91, "between_those_O_Å": 2.84, "nearest_O's_metals": "Zn at 2.04 Å (4 O), In at 2.31 Å (6 O), In at 2.42 Å (6 O)", "Bader_charge_e": 0.55}], "trapped_electrons": {"of_the_highest_filled_level": "In with 4 O has 24% (and gains 0.74 e), In with 5 O has 10% (and gains 0.30 e)", "closest_of_those_metals": "In–In at 2.93 Å, against 3.46 in the perfect film"}, "H's_wavenumbers_cm⁻¹": [3577, 1019, 659], "film's_change": {"furthest_move": "O by 1.64 Å", "move_over_0.5_Å": "3 O and 2 In", "bonds_broken": "4 In–O", "bonds_made": "5 In–O and 1 Zn–O"}, "atoms_within_3.5_Å_xyz": "H 0.00 0.00 0.00; O 0.76 -0.60 -0.02; O -1.06 1.56 -0.26; Zn 2.02 0.71 0.90; Al -2.14 0.42 -1.11; In -1.04 1.25 1.92; In 0.56 -1.11 -2.26; O -2.59 -0.87 -0.06; O 1.18 1.13 -2.27; In 0.14 -2.77 0.86; O -1.42 -0.21 -2.58; O -0.33 -2.79 -1.26; In 0.48 2.93 -0.89; O 1.46 2.66 1.05", "formation_energy_eV": {"r²SCAN": 0.7, "HSE06": 0.57, "DD-PBE0": 0.21, "HISS": 0.42, "HSE06, relaxed": 0.51}, "notes": ["Here, in r²SCAN, the highest filled level lies over the conduction edge or within 0.3 eV of it, so in a larger cell the band may take its electrons.", "The film doesn't go back once this form is undone, but in r²SCAN stays 0.06 eV over where it began, which could hide a gain of its own."]}], "that_level_with_the_lower_of_H⁻_and_a_hydroxyl_beside_two_trapped_electrons_eV": {"r²SCAN": 0.66, "HSE06": 0.46, "DD-PBE0": 0.09, "HISS": 0.16, "HSE06, relaxed": 0.45}, "methods_agree_on_that_one's_sign": true, "note_on_it": "In r²SCAN it rests on a shallow trap, whose electrons the band may take in a larger cell.", "notes": ["The defect was undone at 45 minima of charge +1, and the film gained under 0.05 eV at each."], "run_times": ["rough r²SCAN relaxations of a search, in our DFT code, 154 runs (154 to 155 atoms): 90 to 3,977 s each on 4 vCPUs (AMD EPYC, Intel Xeon).", "r²SCAN single points at the search's sites, with the search for lower states, in our DFT code, 3 runs (155 atoms): 9 to 130 s each on one H100.", "r²SCAN single points at the search's sites, with the search for lower states, in our DFT code, 2 runs (155 atoms): 1,577 to 2,563 s each on 8 vCPUs (AMD EPYC).", "r²SCAN relaxation and single point, in our DFT code, 15 runs (154 to 155 atoms): 171 to 969 s each on 8 vCPUs (AMD EPYC, Intel Xeon).", "single points in HSE06, DD-PBE0, HISS, with the search for lower states, in our DFT code, 23 runs (154 to 155 atoms): 36 to 82 s each on one H100.", "HSE06 relaxation and single point, in our DFT code, 13 runs (154 to 155 atoms): 20 to 41 s each on one H100.", "single points in r²SCAN, HSE06, DD-PBE0, HISS, with the search for lower states, in our DFT code (154 atoms): 101 s on one H100.", "single points in HSE06, with the search for lower states, in our DFT code (154 atoms): 36 s on one H100.", "the whole cell's rough r²SCAN force constants, by finite differences, in our DFT code, 7 runs (155 atoms): 1,684 to 5,580 s each on 16 vCPUs (AMD EPYC, Intel Xeon).", "the whole cell's rough r²SCAN force constants, by finite differences, in our DFT code, 10 runs (155 atoms): 111 to 186 s each on one H100.", "r²SCAN saddle search and single point, in our DFT code, 10 runs (155 atoms): 215 to 640 s each on 8 vCPUs (AMD EPYC, Intel Xeon).", "HSE06 saddle search and single point, in our DFT code, 10 runs (155 atoms): 26 to 48 s each on one H100.", "the molecule H₂ in each method, in our DFT code (2 atoms): 158 s on 8 vCPUs (AMD EPYC).", "r²SCAN force constants by finite differences, in our DFT code, 12 runs (155 atoms): 267 to 847 s each on 8 vCPUs (Intel Xeon)."]}